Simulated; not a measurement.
{"formula": "TlV2O4(IO3)3", "space_group": "Ima2", "property": "relaxed structure and formation energy", "method": {"name": "r²SCAN", "program": "our DFT code", "known_error": "On oxides and halides in our tests, it missed measured formation enthalpies by 0.07 eV per atom and volumes by 1% on average. Its competing phases and elements may have used any of our builds. Put on one zero, their energies agreed within 0.13 meV per atom in nine of ten, but about one magnetic run in fifty ended in another state."}, "notes": ["A learned potential took the relaxation's first steps, and DFT finished it. No distortion of lower symmetry was looked for, except any that an order of spins or orbitals brings, so the crystal may be unstable against one.", "The values with spin–orbit coupling rest on a further run, with no atom moved. All the others leave it out. In our tests on six compounds, our DFT code and VASP differed by 0.01 eV per atom on average in the coupling's effect on the formation energy.", "The hull is built from a list of measured and predicted phases of these elements, in the same method. Most of those were relaxed by a learned potential and then loosely by DFT, which in a few left the potential's cell as it was.", "In our tests the cohesive energies of 22 transition metals missed by 0.4 eV per atom on average, and a compound carries its elements' errors in proportion.", "Without spin–orbit coupling, which lowers free atoms of Tl, Pb, Bi and Po, the cohesive energy is too high.", "A label such as I1 counts that element's sites, in the structure's order.", "Our list of phases has no other structure of this formula, so none was compared.", "The gap in r²SCAN is typically 20 to 30% too narrow, by our tests."], "structure": {"cell": {"a": 13.827, "b": 10.338, "c": 8.085}, "sites": [["Tl", "4b", 0.25, 0.1049, 0.0097], ["V", "8c", 0.1291, 0.0168, 0.4728], ["I", "4b", 0.25, 0.7239, 0.2197], ["I", "8c", 0.0105, 0.2464, 0.2427], ["O", "4a", 0, 0, 0.5155], ["O", "4b", 0.25, 0.5173, 0.8913], ["O", "4b", 0.25, 0.6577, 0.4249], ["O", "8c", 0.0335, 0.1608, 0.9254], ["O", "8c", 0.0974, 0.6548, 0.8027], ["O", "8c", 0.1021, 0.1149, 0.2722], ["O", "8c", 0.1528, 0.1358, 0.5945], ["O", "8c", 0.1496, 0.6219, 0.1385]], "relaxed_in": "r²SCAN", "before_relaxation": {"source": "a measured one from the Crystallography Open Database", "space_group": "Ima2", "cell": {"a": 14.114, "b": 10.212, "c": 8.032}, "sites": [["Tl", "4b", 0.25, 0.1096, 0], ["V", "8c", 0.1292, 0.016, 0.4705], ["I", "4b", 0.25, 0.7218, 0.2205], ["I", "8c", 0.0079, 0.2451, 0.2446], ["O", "4a", 0, 0, 0.5294], ["O", "4b", 0.25, 0.5137, 0.8878], ["O", "4b", 0.25, 0.6563, 0.4272], ["O", "8c", 0.031, 0.1586, 0.9248], ["O", "8c", 0.0983, 0.6535, 0.809], ["O", "8c", 0.0997, 0.1151, 0.272], ["O", "8c", 0.1518, 0.1351, 0.5918], ["O", "8c", 0.1516, 0.6238, 0.1385]]}}, "values": {"formation_energy_eV_per_atom": -1.146, "energy_above_hull_meV_per_atom": 6, "cohesive_energy_eV_per_atom": 3.89, "band_gap_eV": 1.81, "gap_is_direct": true, "least_direct_gap_eV": 1.81, "density_g_per_cm3": 5.14, "volume_Å3_per_atom": 15.21, "magnetic_order": "none", "formation_energy_with_spin_orbit_eV_per_atom": -1.126, "band_gap_with_spin_orbit_eV": 1.81, "least_direct_gap_with_spin_orbit_eV": 1.81, "dimensions_of_bonding": 3, "is_polar": true, "nearest_neighbours_Å": {"V–O": 1.61, "I–O": 1.79, "Tl–O": 2.8}, "neighbours": {"Tl": "8 O at 2.80 to 3.33 Å [2 more O at 3.63 Å]", "V": "6 O (1 at 1.61, 4 at 1.83 to 1.98 and 1 at 2.29 Å) [VO₆ octahedron, uneven bonds, angles 79 to 100°]", "I1 and I2": "3 O at 1.79 to 1.87 Å [IO₃ trigonal pyramid]", "O1": "2 V at 1.83 Å (158° apart)", "O2": "2 V at 1.83 Å (132° apart) and 1 Tl at 3.33 Å", "O3 and O4": "1 I at 1.79 Å and 1 Tl at 2.80 to 3.12 Å (I–O–Tl 117 to 127°)", "O5": "1 I at 1.83 Å and 1 V at 2.29 Å (I–O–V 136°)", "O6": "1 I at 1.87 Å, 1 V at 1.95 Å (I–O–V 128°) and 1 Tl at 2.95 Å", "O7": "1 V at 1.61 Å and 1 Tl at 3.08 Å (V–O–Tl 128°)", "O8": "1 I at 1.86 Å and 1 V at 1.98 Å (I–O–V 139°)"}, "shortest_distances_of_other_pairs_Å": {"V–V": 3.34}, "lowest_mixture_of_other_formulas": [{"formula": "Tl(IO3)3", "space_group": "R-3", "share_of_atoms": 0.532, "formation_energy_eV_per_atom": -0.376, "structure_is_from": "the Materials Project"}, {"formula": "V2O5", "space_group": "P4/n", "share_of_atoms": 0.368, "formation_energy_eV_per_atom": -2.478, "structure_is_from": "our own calculations"}, {"formula": "Tl2(IO3)3", "space_group": "P-1", "share_of_atoms": 0.082, "formation_energy_eV_per_atom": -0.489, "structure_is_from": "the Materials Project"}, {"formula": "I2", "share_of_atoms": 0.018}], "energy_above_that_mixture_meV_per_atom": 6}, "measured": ["Measured at an unlisted temperature: a = 14.114 Å, b = 10.212 Å and c = 8.032 Å (Huang et al., Dalton Transactions, 2013; COD 7022830). The relaxed volume is 0.2% smaller. In the measured cell, the relaxed fractional coordinates put every atom within 0.11 Å of its measured place.", "Measured: volume 15.23 Å³/atom (293 K, diffraction)."], "notes_on_the_results": {"notes": ["Through its 8 O, Tl shares edges with 2 V, and corners with 2 V and 5 I. Through its 6 O, V shares an edge with 1 Tl, and corners with 1 Tl, 2 V (V–O–V 132 to 158°) and 3 I. Through its 3 O, I1 shares corners with 1 Tl and 2 V. Through its 3 O, I2 shares corners with 2 Tl and 2 V.", "The formation energy is relative to hcp Tl, bcc V, solid I₂ and O₂ molecules.", "The V₂O₅ in the mixture lies 12 meV per atom below a measured form, which is in space group Pmmn (COD 2020756).", "The relaxed crystal is itself among the listed phases, one from the Materials Project, and the Materials Project or the COD lists a sample in its space group.", "No moments survive from a start with parallel spins.", "The band gap is direct, at the zone-boundary point k = (1, 0, 0). Here k is in the reciprocal axes of the conventional cell."]}, "run_times": {"relaxation_and_ground_state": ["The learned potential PET-OMat, first guess at the structure, which DFT may not use (38 atoms): 13 s on 4 vCPUs (AMD EPYC).", "Our DFT code, r²SCAN single point (38 atoms, 3×3×3 k-mesh, spin-polarised): 25 s on 16 vCPUs (AMD EPYC).", "Our DFT code, r²SCAN single point (38 atoms, 16 k-points): 25 s on 4 vCPUs (AMD EPYC).", "Our DFT code, r²SCAN relaxation, 2 runs (38 atoms): 36 s (72 k-points, 2 steps) and 39 s (3×3×3 k-mesh, 10 steps) on 16 vCPUs (AMD EPYC).", "Our DFT code, r²SCAN single point with band energies, 2 runs (38 atoms, 3×3×3 k-mesh): 24 s (bands at 4 k-points) and 29 s (bands at 35 k-points) on 16 vCPUs (AMD EPYC).", "Our DFT code, r²SCAN+SOC single point with band energies (38 atoms, 16 k-points, bands at 9 k-points): 47 s on 16 vCPUs (AMD EPYC).", "Together these used 56 vCPU-minutes."]}}